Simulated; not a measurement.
{"formula": "CdZnS2", "space_group": "Pmc2_1", "property": "point defect", "of": {"defect": "interstitial Cd"}, "method": {"name": "HSE06 supercell at one k-point, with the atoms held where r²SCAN left them after a search in PBEsol, and corrected for its size", "program": "VASP 6.6.1, with our DFT code for the band gap and the permittivities, and pydefect 0.10.1 for the correction", "known_error": "This sort of defect wasn't checked systematically, but donors' levels deeper than 0.1 eV were 0.3 eV from measured ones on average, and anion vacancies' 0.5 eV."}, "notes": ["Charges from +2 to 0 were calculated, in a supercell of 48 atoms whose images lie 9.5 Å apart. There, at one mean-value k-point, away from Γ, VASP relaxed seven defect structures with PBEsol, and then, with r²SCAN, the best at each charge that the defect held. A relaxation stops, often at its first step in the second functional, once it is predicted to gain under 4 meV more in the first or 8 meV in the second, and that gain is counted. One that runs out of steps may have up to 50 meV left. The size correction (after Kumagai and Oba) uses a static permittivity of 8.6 to 9.1 by axis.", "Each charge's spin was chosen at a k-point that splits degenerate levels, and in PBEsol unless another came close there, so a higher one may be the true one. Only its likeliest places were calculated, so a lower one may have been missed. Only the nearest neighbours are listed, so longer bonds may be left out.", "The remaining notes are on the crystal's structure and ground state.", "The gap in r²SCAN is typically 20 to 30% too narrow, by our tests."], "caution": "Some of these results are doubtful; see the notes after them.", "values": {"host_band_gap_eV": 2.62, "stable_charges": [2, 1, 0], "further_charges_may_be_stable": true, "transition_levels": [{"charges": "+2/+1", "above_valence_band_eV": 2.01, "below_conduction_band_eV": 0.61}, {"charges": "+1/0", "above_valence_band_eV": 2.15, "below_conduction_band_eV": 0.46}]}, "structure": {"cell": {"a": 3.951, "b": 6.937, "c": 6.516}, "sites": [["Cd", "2a", 0, 0.1718, 0], ["Zn", "2b", 0.5, 0.338, 0.4961], ["S", "2a", 0, 0.1803, 0.3903], ["S", "2b", 0.5, 0.3533, 0.8548]], "relaxed_in": "r²SCAN", "starting_structure": "a calculated one from the Alexandria database"}, "ground_state": {"method": "r²SCAN", "program": "our DFT code", "energy_above_hull_meV_per_atom": 13, "magnetic_order": "none"}, "notes_on_the_results": {"notes": ["VASP then ran HSE06 on four of the defect's structures and on the perfect cell, with the atoms held. Those are the states that were stable in r²SCAN or might become so, and the hybrid hasn't tested any other charge. The valence-band top is the perfect cell's highest level, moved by r²SCAN's step from its k-point to the true top, and the gap of 2.6 eV is HSE06's by our DFT code.", "As the Fermi level rises through the gap, the defect's charge goes from +2 to +1, then 0. (+2/+1) lies 2.01 eV above the valence-band top and 0.61 eV below the conduction-band bottom. (+1/0) lies 2.15 eV above the valence-band top and 0.46 eV below the conduction-band bottom. No negative state was found to be stable in the gap.", "Counting from the valence-band top, the study from r²SCAN's energies, in the same gap, has (+2/+1) at 1.90 eV; (+1/0) at 2.06 eV.", "At a charge of +2, it has 6 S at 2.60 to 2.88 Å, 2 Zn at 2.76 Å and 1 Cd at 2.82 Å. At a charge of +1, with one unpaired electron and 39% of the atoms' spin on one Cd, it has 5 S at 2.68 to 3.12 Å, 2 Zn at 2.79 to 3.11 Å and 4 Cd at 2.84 to 3.15 Å. At a charge of 0, it has 2 Zn at 2.76 to 3.03 Å, 5 S at 2.76 to 3.22 Å and 4 Cd at 2.79 to 3.05 Å.", "No run was made at a negative charge, since the search stops where PBEsol shows no level of the defect's own for more electrons, so such a state isn't ruled out.", "The charge +1 is stable by only 0.07 eV, which is within this method's error, so it may not be stable at all. HSE06 often makes so wide a gap too narrow, by a few tenths of an eV or, in the widest, by over 2 eV, so levels may lie further from one edge or both than is given, and one just inside the true gap may be missed.", "Another form of this crystal is 5 meV per atom lower, so this one may be unstable to a distortion that this supercell can't hold."]}, "run_times": {"this_property": ["Our DFT code, r²SCAN single point (8 atoms, 54 k-points): 10 s on 4 vCPUs (AMD EPYC).", "Our DFT code, HSE06 single point (8 atoms, 54 k-points): 39 s on 16 vCPUs (AMD EPYC).", "Our DFT code, r²SCAN single point with band energies (8 atoms, 108 k-points, bands at 4 k-points): 12 s on 4 vCPUs (AMD EPYC).", "Our DFT code, r²SCAN DFPT Γ-point phonons, permittivity and Born charges with their ground state (8 atoms, 90 k-points, further k-points of its own for the field's response): 36 s on 16 vCPUs (AMD EPYC).", "pydefect, finite-size charge corrections, 13 runs: 2 to 3 s each on 4 vCPUs (Intel Xeon), summing to 30 s.", "Its runs, timed or not, include those on the perfect crystal, and the semilocal search for the defect's structures."]}}